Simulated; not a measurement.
{"formula": "BaSi2O5", "space_group": "C2/c", "property": "a calculation that gave no result", "of": {"calculation": "the study of a defect", "settings": {"put": "Ce", "on": "Ba", "light": true}}, "method": {"name": "the study of a defect, for the crystal as relaxed in r²SCAN", "program": "VASP 6.6.1"}, "notes": ["The remaining notes are on the crystal's structure and ground state.", "The gap in r²SCAN is typically 20 to 30% too narrow, by our tests."], "structure": {"cell": {"a": 23.231, "b": 4.657, "c": 13.655, "beta": 97.53}, "sites": [["Ba", "4a", 0, 0, 0], ["Ba", "8f", 0.1638, 0.4523, 0.4362], ["Si", "8f", 0.0664, 0.1069, 0.7711], ["Si", "8f", 0.1022, 0.4116, 0.1504], ["Si", "8f", 0.237, 0.3758, 0.1795], ["O", "4e", 0, 0.77, 0.25], ["O", "8f", 0.0705, 0.4665, 0.5498], ["O", "8f", 0.0693, 0.1217, 0.1807], ["O", "8f", 0.0864, 0.0064, 0.3789], ["O", "8f", 0.1077, 0.3792, 0.7476], ["O", "8f", 0.1687, 0.322, 0.1355], ["O", "8f", 0.2297, 0.0072, 0.9061], ["O", "8f", 0.2369, 0.4354, 0.7806]], "relaxed_in": "r²SCAN", "starting_structure": "a measured one from the Crystallography Open Database"}, "ground_state": {"method": "r²SCAN", "program": "our DFT code", "energy_above_hull_meV_per_atom": 0, "magnetic_order": "none"}, "notes_on_the_results": {"notes": ["Its levels aren't settled, since at a charge of +2 and 0 a run didn't finish or didn't settle."]}, "run_times": {"this_calculation": ["Our DFT code, r²SCAN single point (48 atoms, 15 k-points): 13 s on 16 vCPUs (AMD EPYC).", "Our DFT code, HSE06 single point (48 atoms, 10 k-points): 2.6 min on 32 vCPUs (AMD EPYC).", "Our DFT code, r²SCAN single point with band energies (48 atoms, 48 k-points, bands at 4 k-points): 21 s on 16 vCPUs (AMD EPYC).", "Our DFT code, r²SCAN DFPT Γ-point phonons, permittivity and Born charges with their ground state (48 atoms, 15 k-points, further k-points of its own for the field's response): 2.3 min on 16 vCPUs (AMD EPYC)."]}}